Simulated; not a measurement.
{"formula": "ZrTiNb", "space_group": "I2_12_12_1", "property": "magnetic ground state among collinear orders", "method": {"name": "r²SCAN", "program": "dft", "known_error": "On metals with no moment on V to Ni or in an f shell in our tests, it told rightly whether a magnet has a net moment or is an antiferromagnet in 4 of 7, gave moments to 7 of 18 that have no magnetic order, and made weak magnets' moments several times too large. Its competing phases and elements may have used any of our builds. Put on one zero, their energies agreed within 0.13 meV per atom in nine of ten, but about one magnetic run in fifty ended in another state."}, "values": {"magnetic_order": "none", "kind_of_order_is_decided_in_this_method": true, "net_moment_μB_per_formula_unit": 0.0}, "structure": {"cell": {"a": 5.161, "b": 5.781, "c": 7.951}, "sites": [["Zr", "4c", 0, 0.25, 0.1252], ["Ti", "4a", 0.5026, 0, 0.25], ["Nb", "4b", 0.25, 0.7827, 0]], "relaxed_in": "r²SCAN", "starting_structure": "a calculated one from the Alexandria database"}, "ground_state": {"method": "r²SCAN", "program": "dft", "energy_above_hull_meV_per_atom": 105}, "notes_on_the_results": {"notes": ["The crystal's relaxation began in space group Imma with 6 atoms in the primitive cell, and didn't keep that symmetry.", "No lower state came from starting with parallel or opposed spins. The first, coarse run had moments, which died in the relaxation."]}}